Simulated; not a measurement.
{"property": "migration barrier of a dopant or an impurity", "host": "GeO2", "host_structure": "rutile", "guest": "Au", "defect": "interstitial Au", "charge": 3, "unpaired_electrons": 0, "choice_of_charge": "A rough first look in r²SCAN tried the charges +3, +1 and −1. This one was taken as the lowest of those over part of the gap. It needn't be the stable one at a given Fermi level.", "definition": "The highest point of the lowest path that was found on which the guest can travel without end in at least one direction, counted from the defect's lowest form (a form is a relaxed local minimum), at a fixed charge and spin. As for diffusion in equilibrium, the path needn't pass through that form, though a guest that starts there has to get out of it first. The guest may take a host atom's site while that atom stays beside it (within 3.3 Å for the lowest form, unless the path has a lower one, and about 4.7 Å on the way, or 0.3 Å more in the larger cell). It leaves out the energy to form the defect, and any trapping at others.", "method": "Plane-wave PAW DFT in our DFT code, on the host's r²SCAN lattice, with the supercell fixed and all atoms free. Forms were relaxed from many starts and joined by climbing-image elastic bands, in r²SCAN at 420 eV, in 96 sites with one mean-value k-point. The search then went on from its low forms and hops in 288 sites with one mean-value k-point. In all it took 100 relaxations and 60 bands in r²SCAN. r²SCAN's barrier is from single points on the deciding structures, at 520 eV with 2×2×2 k-points. HSE06's adds to each of those the change from r²SCAN to HSE06 in the 96-site cell, where both relaxed the forms and the bands. HSE06 had no search of its own. The barrier has no spin polarisation. Single points at 420 eV, with the searches' k-points, then tested the lowest form and the highest saddle against r²SCAN's triplet and, if that lay under 2.5 eV above, against a start with opposite spins. Warnings about magnetism can come from those. A charged cell has a uniform background, and no correction, which would nearly cancel in a barrier. There is no zero-point, thermal, spin–orbit or added dispersion term.", "known_errors": "Against measured barriers of interstitials, r²SCAN missed 13 in covalent semiconductors, mostly silicon, by 0.11 eV on average (at worst 0.75 too low); 5 of H, Li and He in TiO₂, SnO₂ and In₂O₃ by 0.42 eV on average (at worst 1.15 too low); and 10 loosely measured ones, most in nitrides, by 0.43 eV on average (at worst 1.15 too low). HSE06 did about as well. None was of a halogen or in HfO₂, ZrO₂ or Al₂O₃, and a measured barrier can include trapping or be along a harder direction. The search can miss a lower form or path. A second one, with other random starts and twice the effort, moved 3 of 97 barriers by over 0.1 eV. VASP, on the same structures, came within 0.02 eV of 18 r²SCAN barriers of closed-shell defects in hosts with a gap, on average, and 0.11 at worst.", "migration_barrier_eV": {"r2SCAN": 0.73, "HSE06": 0.81}, "r2SCAN_barrier_is_for_travel": "along [0 0 1]", "directions": {"about": "These are r²SCAN's as relaxed, and those by extent count from form A. Directions and planes are in the conventional cell, and stand for their equivalents, which together may span more dimensions than one path does. All but the lowest had a lighter search, and so are upper bounds.", "r2SCAN_barriers_by_extent_of_travel_eV": {"along [0 0 1]": 0.73, "in all three dimensions": 1.57}}, "path": {"about": "Structures and energies here are r²SCAN's as relaxed, before the final single points, and energies count from form A. A letter stands for all of a form's copies by symmetry, and a hop may be taken either way. Up to five of the lowest forms are listed, with those on the path. Other atoms than those named may lie well off their sites.", "forms": {"A": {"r2SCAN_energy_eV": 0.0, "is": "Au between the sites, with a displaced Ge atom 2.5 Å from it. Nearest to the guest are 3 O at 1.89 to 1.97 Å and 1 O at 2.28 Å."}, "B": {"r2SCAN_energy_eV": 0.01, "is": "Au between the sites. Nearest to the guest are 4 O at 1.92 to 2.08 Å and 2 O at 2.34 Å."}, "C": {"r2SCAN_energy_eV": 0.21, "is": "Au between the sites. Nearest to the guest are 6 O at 1.91 to 2.37 Å."}, "D": {"r2SCAN_energy_eV": 0.63, "is": "Au on a site of Ge, with a displaced Ge atom 2.9 Å from it. Nearest to the guest are 5 O at 1.94 to 2.19 Å and 1 O at 2.40 Å."}, "E": {"r2SCAN_energy_eV": 0.66, "is": "Au between the sites, with a displaced Ge atom 2.9 Å from it. Nearest to the guest are 3 O at 1.87 to 2.09 Å."}}, "hops": [{"hop": 1, "between": ["A", "C"], "largest_moves": "Au by 1.0 Å", "r2SCAN_energies_along_it_eV": [0.0, 0.22, 0.62, 0.38, 0.21]}, {"hop": 2, "between": ["B", "C"], "largest_moves": "Ge by 1.0 Å", "r2SCAN_energies_along_it_eV": [0.01, 0.19, 0.5, 0.24, 0.21]}, {"hop": 3, "between": ["B", "B"], "largest_moves": "Au by 1.4 Å", "r2SCAN_energies_along_it_eV": [0.01, 0.2, 0.73, 0.2, 0.01], "is_the_highest": true}], "a_sequence_of_hops_that_repeats": [1, 2, 3, 2, 1], "at_the_highest_saddle": "Nearest to the guest are 4 O at 1.99 to 2.00 Å."}, "r2SCAN_as_relaxed_by_sites_in_the_supercell_eV": {"96": 0.98, "288": 0.73, "96, for the larger cell's form and saddle": 0.98}, "structures": {"about": "The cells are the host's r²SCAN ones. The atoms are those within 4.5 Å of the guest, in Å from it, as r²SCAN relaxed them. The saddle needn't lie beside the lowest form.", "space_group": "P4_2/mnm (136)", "conventional_cell_ang": [[4.41, 0.0, 0.0], [0.0, 4.41, 0.0], [0.0, 0.0, 2.87]], "supercell_ang": [[8.821, 8.821, 8.609], [8.821, -8.821, -8.609], [-8.821, 8.821, -8.609]], "lowest_form": ["Au 0.00 0.00 0.00", "O 0.36 0.06 1.85", "O 0.36 0.06 -1.85", "O -1.95 0.32 0.00", "O 2.26 0.27 0.00", "O 0.91 2.19 0.00", "Ge -0.78 -2.41 0.00", "O 0.95 -2.42 0.00", "Ge 1.80 1.38 1.55", "Ge 1.80 1.38 -1.55", "O -1.45 -1.93 1.54", "O -1.45 -1.93 -1.54", "Ge -0.54 -1.01 2.97", "Ge -0.54 -1.01 -2.97", "O -1.34 2.53 1.43", "O -1.34 2.53 -1.43", "Ge -2.77 1.24 1.46", "Ge -2.77 1.24 -1.46", "O -1.92 0.31 2.88", "O -1.92 0.31 -2.88", "Ge -0.53 3.48 0.00", "O 0.92 2.20 2.93", "O 0.92 2.20 -2.93", "O 0.84 -2.36 2.85", "O 0.84 -2.36 -2.85", "O 3.03 -1.86 1.44", "O 3.03 -1.86 -1.44", "O 2.59 0.41 2.91", "O 2.59 0.41 -2.91", "Ge 1.81 -3.29 1.49", "Ge 1.81 -3.29 -1.49", "Ge 3.93 -1.06 0.00", "O -3.58 2.07 0.00", "O 3.12 2.59 1.42", "O 3.12 2.59 -1.42", "O -3.59 -2.36 0.00", "O -1.79 -3.93 0.00", "O -4.09 -0.14 1.43", "O -4.09 -0.14 -1.43", "O 0.34 -0.14 4.36", "O 0.34 -0.14 -4.36"], "highest_saddle": ["Au 0.00 0.00 0.00", "O -1.63 0.97 0.61", "O 1.64 -0.97 0.61", "O -0.97 -1.64 -0.61", "O 0.97 1.63 -0.61", "O -0.85 -1.40 2.06", "O 1.40 -0.85 -2.06", "O 0.85 1.40 2.06", "O -1.40 0.85 -2.06", "Ge 2.62 -0.09 -0.76", "Ge -0.09 -2.62 0.76", "Ge 0.09 2.62 0.76", "Ge -2.62 0.09 -0.76", "Ge 2.32 0.02 2.15", "Ge 0.02 -2.32 -2.15", "Ge -2.32 -0.02 2.15", "Ge -0.02 2.32 -2.15", "O 3.14 0.88 0.70", "O 0.88 -3.14 -0.70", "O -3.15 -0.88 0.70", "O -0.88 3.15 -0.70", "O 1.35 -0.83 3.51", "O -1.35 0.83 3.51", "O 0.83 1.35 -3.51", "O -0.83 -1.35 -3.51", "O 0.88 -3.11 2.17", "O -0.88 3.11 2.17", "O 3.11 0.88 -2.17", "O -3.11 -0.88 -2.17", "O 3.73 -1.44 -0.74", "O -1.44 -3.73 0.74", "O 1.44 3.73 0.74", "O -3.73 1.44 -0.74", "Ge -0.01 -2.19 3.57", "Ge 0.01 2.19 3.57", "Ge 2.19 -0.01 -3.57", "Ge -2.19 0.01 -3.57", "O 3.60 -1.36 2.12", "O -1.36 -3.60 -2.12", "O 1.36 3.60 -2.12", "O -3.60 1.36 2.12"]}, "warnings_in_any_run_including_those_set_aside": {"cutoff_below_recommended": "The cutoff of 420 eV is below the recommended 500 eV.", "changed_orbitals": "An atom's p, d or f electrons moved to other orbitals or atoms between two SCF runs.", "neb_electronic_states": "The barrier may be based on energies from two different electronic states.", "neb_end_point": "The last end point is at least 0.581 eV higher than another geometry on the same side of the energy maximum, so the barrier from this end point is underestimated.", "barrier_in_doubt": "The path is highest at an end point, so it has no barrier, to the accuracy of force_tolerance.", "lost_moment": "An atom or the cell lost its initial magnetic moment."}, "run_times": ["a first look at one charge, with several r²SCAN relaxations side by side, in our DFT code (97 atoms): 414 s on 16 vCPUs (AMD EPYC).", "a stretch of the search, which is many r²SCAN relaxations and elastic bands, in our DFT code, 3 runs (97 to 289 atoms): 477 to 6,290 s each on 16 vCPUs (AMD EPYC).", "r²SCAN single point, in our DFT code, 2 runs (97 atoms): 22 to 28 s each on 16 vCPUs (AMD EPYC).", "r²SCAN single point, at the higher cutoff and on the finer mesh, in our DFT code, 2 runs (289 atoms): 443 to 445 s each on 16 vCPUs (AMD EPYC).", "relaxations in r²SCAN and then in HSE06, in our DFT code (97 atoms): 104 s on 16 vCPUs (AMD EPYC).", "elastic bands in r²SCAN and then in HSE06, with their ends' relaxations, in our DFT code (97 atoms): 418 s on 16 vCPUs (AMD EPYC).", "HSE06 single point, in our DFT code (97 atoms): 87 s on 16 vCPUs (AMD EPYC).", "r²SCAN single points that test a closed shell against spin-polarised states, in our DFT code (289 atoms): 1,307 s on 16 vCPUs (AMD EPYC).", "r²SCAN and HSE06 single points that test a closed shell against spin-polarised states, in our DFT code, 2 runs (97 atoms): 431 to 493 s each on 16 vCPUs (AMD EPYC)."]}